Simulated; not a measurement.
{"formula": "Sc4BS3", "space_group": "Cmmm", "property": "plasma frequency and Fermi velocity", "method": {"name": "r²SCAN", "program": "The DFT code and BoltzTraP2 26.3.1", "known_error": "In our tests on 28 metals, its plasma frequencies missed the measured ones by 13% in the median and were mostly too high, most of all in the magnets Fe and FeSn, at 1.7 and 2.6 times the measured."}, "notes": ["BoltzTraP2 interpolated the bands from 620 irreducible k-points. The sums over the Fermi surface are at 300 K, without spin–orbit coupling. The plasma frequency is Drude's, unscreened. All electrons are taken to have one mean free path λ, which isn't calculated. Correlations that make electrons heavier are left out."], "values": {"plasma_frequency_eV": 3.73, "rms_fermi_velocity_1e5_m_per_s": 6.3, "resistivity_times_mean_free_path_1e-16_ohm_m2": 22.4, "lowest_plasma_frequency_eV": 3.56, "highest_plasma_frequency_eV": 3.89, "resistivity_times_mean_free_path_along_best_axis_1e-16_ohm_m2": 21.2, "resistivity_times_mean_free_path_along_worst_axis_1e-16_ohm_m2": 24.3}, "structure": {"cell": {"a": 7.364, "b": 10.317, "c": 3.617}, "sites": [["Sc", "4g", 0.2754, 0, 0], ["Sc", "4j", 0, 0.2687, 0.5], ["B", "2c", 0.5, 0, 0.5], ["S", "2d", 0, 0, 0.5], ["S", "4e", 0.25, 0.25, 0]], "relaxed_in": "r²SCAN", "starting_structure": "a calculated one from the Alexandria database"}, "ground_state": {"method": "r²SCAN", "program": "dft", "energy_above_hull_meV_per_atom": 21, "magnetic_order": "none"}, "notes_on_the_results": {"notes": ["The plasma frequency is 3.89 eV along c, 3.74 along a and 3.56 along b, with a root mean square of 3.73. On their own k-mesh, these sums have 0.23 states per eV and atom at the Fermi level.", "The resistivity times λ is 21.2 × 10⁻¹⁶ Ω m² along c, 22.1 along a and 24.3 along b, with a harmonic mean of 22.4."]}, "run_times": {"this_property": ["r²SCAN single point with band energies (8 atoms, 324 k-points, bands at 112 k-points): 15 s on 4 vCPUs (AMD EPYC).", "r²SCAN single point with band energies, 4 runs (8 atoms, 324 k-points): from 6 s (bands at 250 k-points) to 14 s (bands at 320 k-points) on 16 vCPUs (AMD EPYC), summing to 44 s.", "BoltzTraP2, band interpolation and Boltzmann transport, 3 runs (8 atoms, 3 bands): from 4 s (112 irreducible k-points) to 4 s (620 irreducible k-points) on 4 vCPUs, summing to 12 s.", "Together these used 14 vCPU-minutes."]}}